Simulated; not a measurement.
{"formula": "Fe2PdCl8", "space_group": "C2/m", "property": "Bader charges", "method": {"name": "r²SCAN+U+rVV10 (U = 2.5 eV on Fe), with Bader's analysis of the density", "program": "our DFT code", "known_error": "In our tests on over 100 crystals, our DFT code's and VASP's mean charges of an element differed by 0.01 e in the median, and by about 0.3 e at most, in perchlorates, where our DFT code's match a calculation with all the electrons."}, "notes": ["Sites are numbered by element in the order of the structure's list, and are given only where an element's atoms differ by 0.05 e or more.", "A Bader charge is not an oxidation state: in a salt it's usually smaller, and in an alloy it also counts how the atoms share the space.", "Our own script averages the atoms' charges, and gives any maximum of the density on a bond between two like atoms of a non-metal or metalloid to those atoms.", "The remaining notes are on the crystal's structure and ground state.", "In our tests on five chlorides and bromides, the gap in r²SCAN with a U was up to 1.5 eV too narrow.", "r²SCAN+U+rVV10 can choose the wrong magnetic order, or give one to a crystal that really has none."], "structure": {"cell": {"a": 11.827, "b": 7.208, "c": 6.75, "beta": 93.58}, "sites": [["Fe", "4i", 0.2084, 0, 0.3287], ["Pd", "2a", 0, 0, 0], ["Cl", "4i", 0.1594, 0, 0.6331], ["Cl", "4i", 0.3882, 0, 0.3084], ["Cl", "8j", 0.1171, 0.2282, 0.145]], "relaxed_in": "r²SCAN+U+rVV10 (U = 2.5 eV on Fe)", "starting_structure": "a calculated one, made by putting other elements into a structure from the Materials Project or the Crystallography Open Database and relaxing it with the learned potential PET-OMat"}, "values": {"mean_charges_e": {"Fe": 1.59, "Pd": 0.73, "Cl": -0.49}, "charges_of_unlike_sites_e": {"Cl1": -0.56, "Cl2": -0.52, "Cl3": -0.44}, "mean_basin_volumes_Å3": {"Fe": 11.3, "Pd": 17.4, "Cl": 30.8}}, "ground_state": {"method": "r²SCAN+U+rVV10", "program": "our DFT code", "energy_above_hull_meV_per_atom": 76, "magnetic_order": "antiferromagnetic"}, "run_times": {"this_property": ["Our DFT code, r²SCAN+U+rVV10 single point with Bader charges (22 atoms, 72 k-points, spin-polarised): 35 s on 16 vCPUs (AMD EPYC)."]}}